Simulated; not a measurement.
{"formula": "Cu2CdGeSe4", "space_group": "I-42m", "property": "orbital make-up of the electronic states", "method": {"name": "r²SCAN, with Löwdin's projections of the states", "program": "our DFT code", "known_error": "In our tests on 61 crystals, our DFT code and VASP agreed within 0.05 eV on a centre and 1 point on a share nine times in ten, but another choice of orbitals often changes a share by 10 to 60% of itself, and typically moves a centre by 0.1 eV, or by 0.3 for an early metal's d and 0.7 for a metal's p."}, "notes": ["Our DFT code projects the states on free atoms' orbitals, made orthogonal by Löwdin's method, and our own script averages over energy, so counts and shares are approximate.", "A shell's centre is the mean energy of the middle 80% of its filled states, over all its element's atoms, and its marks are the means around their 10% and 90% points. Its count includes its share of the bonds, so a formally empty shell has one too.", "In our tests against measurement (in arXiv:1505.05245 and arXiv:2007.11150), r²SCAN put the d states of Zn and Cd 1.6 to 3.2 eV too high.", "Energies are from the valence-band top, and states are counted down to −12 eV, or −17 for Cd 4d, Ge 4s, Ge 4p and Se 4p. A shell may have gaps between its marks, so its centre is a mean and needn't be a level. Weight in a distant band can pull a mark far out, and the centre too.", "The shares of the highest filled and the lowest empty state are means over any states that are degenerate with them. Those within 0.3 eV can differ, since a flatter band nearby can outweigh that state.", "These states are calculated without spin–orbit coupling, which would split Se 4p.", "The remaining notes are on the crystal's structure and ground state.", "r²SCAN puts Cu's and Ag's filled d levels too high, so such a compound's gap is typically 0.6 to 1.1 eV too narrow, and can close."], "caution": "Some of these results are doubtful; see the notes after them.", "values": {"filled_shells": {"Cu 3d": {"electrons_per_atom": 9.8, "centre_eV": -1.9, "lower_mark_eV": -3.6, "upper_mark_eV": -0.8}, "Cd 4d": {"electrons_per_atom": 10.0, "centre_eV": -8.99, "lower_mark_eV": -9.2, "upper_mark_eV": -8.7}, "Ge 4s": {"electrons_per_atom": 1.4, "centre_eV": -10.09, "lower_mark_eV": -14.8, "upper_mark_eV": -5.6}, "Ge 4p": {"electrons_per_atom": 2.2, "centre_eV": null, "lower_mark_eV": null, "upper_mark_eV": -2.1}, "Se 4p": {"electrons_per_atom": 4.7, "centre_eV": -3.66, "lower_mark_eV": -6.1, "upper_mark_eV": -0.9}}, "shares_within_0.3_eV_of_the_valence_band_top_percent": {"Se 4p": 50, "Cu 3d": 45, "Ge 4p": 1, "the rest": 3}, "shares_within_0.3_eV_of_the_conduction_band_bottom_percent": {"Se 4p": 31, "Ge 4s": 15, "Cu 3d": 8, "the rest": 46}, "shares_of_the_highest_filled_state_percent": {"Se 4p": 54, "Cu 3d": 43, "Cd 4d": 1, "the rest": 2}, "shares_of_the_lowest_empty_state_percent": {"Se 4p": 22, "Ge 4s": 16, "Cu 3d": 4, "the rest": 58}}, "structure": {"cell": {"a": 5.774, "c": 11.083}, "sites": [["Cu", "4d", 0, 0.5, 0.25], ["Cd", "2a", 0, 0, 0], ["Ge", "2b", 0, 0, 0.5], ["Se", "8i", 0.2306, 0.2306, 0.3647]], "relaxed_in": "r²SCAN", "starting_structure": "a calculated one from the Materials Project"}, "ground_state": {"method": "r²SCAN", "program": "our DFT code", "energy_above_hull_meV_per_atom": 3, "magnetic_order": "none"}, "notes_on_the_results": {"notes": ["Part of Ge 4p lies far down, among the s bands, which pull its lower mark down to −13.9 eV, and can pull its centre too, which comes out at −6.20 eV, so neither is given as a value.", "At the conduction-band bottom the band is so light that few k-points lie near it, so the shares within 0.3 eV of it may be off by 10 points.", "The rest of the states lies in shells that aren't named, such as most elements' outer s, or in no orbital, as between the atoms. At the conduction-band bottom it is so large that the named shells are a poor description. Most metals' empty p shells aren't projected on, so their neighbours' counts and shares take in part of that weight.", "The remaining notes are on the crystal's structure and ground state.", "Learned potentials relaxed some other structures of this formula and put them higher, and DFT didn't calculate them, so one may still be lower."]}, "run_times": {"this_property": ["Our DFT code, r²SCAN single point with density of states (8 atoms, 6×6×6 k-mesh, 11×11×11 k-mesh for the density of states): 25 s on 16 vCPUs (Intel Xeon)."]}}